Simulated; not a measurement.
{"formula": "ScNbO4", "space_group": "Pnc2", "property": "point defect", "of": {"defect": "Nb on Sc's site"}, "method": {"name": "HSE06 supercell at one k-point, with the atoms held where r²SCAN left them after a search in PBEsol, and corrected for its size, with a higher spin's energy counted from its closed shell's by a second code", "program": "VASP 6.6.1, with our DFT code for the band gap and the permittivities, our DFT code for the energy of a higher spin against its closed shell, and pydefect 0.10.1 for the correction", "known_error": "This sort of defect wasn't checked systematically, but donors' levels deeper than 0.1 eV were 0.3 eV from measured ones on average, and anion vacancies' 0.5 eV. None of those checks against measurement had a state whose energy was counted from its closed shell's by a second code, as one is here."}, "notes": ["Charges from +2 to −2 were calculated, in a supercell of 96 atoms whose images lie 11.2 Å apart. There, at one mean-value k-point, away from Γ, VASP relaxed 24 defect structures with PBEsol, and then, with r²SCAN, the best at each charge that the defect held. A relaxation stops, often at its first step in the second functional, once it is predicted to gain under 4 meV more in the first or 8 meV in the second, and that gain is counted. One that runs out of steps may have up to 50 meV left. The size correction (after Kumagai and Oba) uses a static permittivity of 18 to 29 by axis.", "VASP then ran HSE06 on five of the defect's structures and on the perfect cell, with the atoms held. Those are the states that were stable in r²SCAN or might become so, with any other spin that lay lowest in PBEsol but that neither of the two could hold, and the hybrid hasn't tested any other charge. The valence-band top is the perfect cell's highest level, moved by r²SCAN's step from its k-point to the true top, and the gap of 4.9 eV is HSE06's by our DFT code.", "Where Nb has a partly filled d or f shell, its levels are less sure, since its structures and spins come from semilocal functionals, and a hybrid too can misplace such a shell.", "The remaining notes are on the crystal's structure and ground state.", "In a wide-gap oxide of Ti, V, Nb, Ta, Mo or W, the gap in r²SCAN is typically 0 to 15% below the measured edge of absorption, by our tests."], "caution": "Some of these results are doubtful; see the notes after them.", "values": {"host_band_gap_eV": 4.92, "stable_charges": [2, 1, -1, -2], "further_charges_may_be_stable": true, "transition_levels": [{"charges": "+2/+1", "above_valence_band_eV": 3.67, "below_conduction_band_eV": 1.25}, {"charges": "+1/-1", "above_valence_band_eV": 4.32, "below_conduction_band_eV": 0.6}, {"charges": "-1/-2", "above_valence_band_eV": 4.43, "below_conduction_band_eV": 0.49}]}, "structure": {"cell": {"a": 5.104, "b": 4.813, "c": 5.705}, "sites": [["Sc", "2a", 0, 0, 0], ["Nb", "2b", 0.5, 0, 0.3667], ["O", "4c", 0.189, 0.2115, 0.2853], ["O", "4c", 0.337, 0.7397, 0.5658]], "relaxed_in": "r²SCAN", "starting_structure": "a calculated one from the Alexandria database"}, "ground_state": {"method": "r²SCAN", "program": "our DFT code", "energy_above_hull_meV_per_atom": 14, "magnetic_order": "none"}, "notes_on_the_results": {"notes": ["As the Fermi level rises through the gap, the defect's charge goes from +2 to +1, then −1, then −2. (+2/+1) lies 3.67 eV above the valence-band top and 1.25 eV below the conduction-band bottom. (+1/−1) lies 4.32 eV above the valence-band top and 0.60 eV below the conduction-band bottom. It takes more than one electron at once, but there the charge 0 lies 0.04 eV higher, so near that a negative U isn't shown. (−1/−2) lies 4.43 eV above the valence-band top and 0.49 eV below the conduction-band bottom.", "At a charge of +2, it has 6 O at 1.92 to 2.11 Å, where Sc had 6 O at 2.09 to 2.15 Å. At a charge of +1, with one unpaired electron and 76% of the atoms' spin on one Nb, it has 6 O at 1.97 to 2.12 Å, where Sc had 6 O at 2.09 to 2.15 Å. At a charge of −1, with one unpaired electron and 74% of the atoms' spin on three Nb, it has 6 O at 2.03 to 2.21 Å, where Sc had 6 O at 2.09 to 2.15 Å, and lies 0.3 Å off the site. At a charge of −2, with two unpaired electrons and 56% of the atoms' spin on two Nb, it has 6 O at 2.01 to 2.21 Å, where Sc had 6 O at 2.09 to 2.15 Å, and lies 0.3 Å off the site.", "Where a closed shell's last filled and first empty orbitals lay close in energy and were at least partly localised, our DFT code relaxed it in r²SCAN both without spin and as a triplet. For the charge of −2, where they lay 0.34 eV apart, the triplet was then relaxed in VASP too, and there it lies 0.03 eV lower than the closed shell, and so takes its place. So the spin at −2 is unsure in r²SCAN. Our DFT code then ran HSE06 on both spins, each held at its own structure in r²SCAN. The higher spin's energy is VASP's for the closed shell plus our DFT code's difference, and its atoms' spins are our DFT code's, by Hirshfeld's partition. In HSE06 the triplet at −2 is 0.17 eV lower than the closed shell, and takes its place. No state with opposed spins and no net moment was sought.", "At a charge of −2, HSE06 leaves a force of 0.9 eV/Å, net of any in the perfect cell, on an atom, so that state might gain up to some tenths of an eV by relaxing.", "Each charge's spin was chosen at a k-point that splits degenerate levels, and in PBEsol unless another came close there or a triplet was run as above, so a higher one may be the true one. Only the nearest neighbours are listed, so longer bonds may be left out.", "In the study in r²SCAN, the last electron at a charge of −2 is bound hardly more deeply, if at all, than one that traps itself in the perfect crystal, which gains 0.51 eV with its self-interaction avoided. So it may belong or pass to the host, and that charge may not be stable. In such a compound of Nb, HSE06's gap may be too wide as well as too narrow, and the levels' depths err with it.", "The remaining notes are on the crystal's structure and ground state.", "The crystal lies 14 meV per atom above another structure of this formula, one from the Materials Project in space group P2/c."]}, "run_times": {"this_property": ["Our DFT code, r²SCAN single point (12 atoms, 72 k-points): 8 s on 4 vCPUs (AMD EPYC).", "Our DFT code, HSE06 single point with band energies (12 atoms, 36 k-points, bands at 2 k-points): 35 s on 16 vCPUs (AMD EPYC).", "Our DFT code, r²SCAN single point with band energies (12 atoms, 128 k-points, bands at 4 k-points): 10 s on 4 vCPUs (AMD EPYC).", "Our DFT code, r²SCAN DFPT Γ-point phonons, permittivity and Born charges with their ground state (12 atoms, 72 k-points, further k-points of its own for the field's response): 21 s on 16 vCPUs (AMD EPYC).", "pydefect, finite-size charge corrections, 29 runs: 2 to 4 s each on 4 vCPUs, summing to 73 s.", "Our DFT code, r²SCAN relaxation of a supercell's atoms, to compare its spins, 2 runs (96 atoms, 1 k-point): 7.5 min (5 steps) and 22 min (spin-polarised, 6 steps) on 4 vCPUs (Intel Xeon).", "Our DFT code, HSE06 single point of a supercell, to compare its spins, 2 runs (96 atoms, 1 k-point): 6.5 min and 15 min (spin-polarised) on 4 vCPUs (Intel Xeon).", "Its runs, timed or not, include those on the perfect crystal, and the semilocal search for the defect's structures."]}}